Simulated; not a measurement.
{"fragment": "CHCHCH", "formula": "C3H3", "face": "PtSi(011)", "about": "Part of a network of reactions for the thermal atomic layer deposition of PtSi on itself. The slab was cut from the crystal at rev-vdW-DF2's lattice (a = 5.657, b = 3.626, c = 5.967 Å), and is 8.2 Å thick, with its lowest 50% of atoms held and Si outermost. In rev-vdW-DF2 it had the lowest surface energy of 37 endings of 9 low-index faces that aren't polar, each in its smallest cell, at chemical potentials midway between those of the film's equilibria with its two neighbouring solids. In rev-vdW-DF2's tests of this slab with Cl, CO and an adatom, a finer k-mesh than the energies' moved an energy of adsorption by up to 0.02 eV (1.4%), and more held layers by 0.11 eV (9.7%), where the percentages are of those energies' mean size.", "method": "Plane-wave PAW DFT. rev-vdW-DF2 made the structures and vibrations, from starts that learned potentials proposed, and r²SCAN+rVV10, optB88-vdW and RPBE are single points on those structures. optB88-vdW is close kin to rev-vdW-DF2, so their agreement shows little, and RPBE has no dispersion, so it binds large fragments too weakly. A star marks what is adsorbed. Each fragment is alone in its cell on a clean face, where a film that grows is crowded and rough. Energies are electronic, with no zero-point energy unless they say so. The slab is Pt48Si48, with its lowest 48 atoms held, in a cell of 1.58 nm² by 25 Å, with a dipole correction. Its k-mesh is 2×2 shifted for structures and 2×2 shifted for energies, which are extrapolated from a Gaussian smearing of 0.2 eV. Each energy had a search for lower electronic states. rev-vdW-DF2's also tested for a magnet, and the other methods have spin only where it found one. Free molecules and solids were relaxed in rev-vdW-DF2 too, in cells and meshes of their own, and each method has one cutoff for them and the slab. Atoms count as bonded within 1.22 times the sum of their covalent radii plus 0.1 Å, and hollows of different stacking aren't told apart. Wavenumbers are with the slab held still, so by the reduced mass the stretch of a bond to one of its atoms is too low, by up to about half where that atom is much the lighter.", "search": "The learned potential PET-MAD relaxed 112 starts, which were made by docking it at random sites. It then tried 64 changes to the lowest. Another learned potential relaxed 144 more starts. DFT relaxed 4 of the proposed structures.", "known_errors": ["Against 9 binding energies of H, O and small molecules on Ru, Rh and Ir, derived from measurements, the mean absolute error was 0.33 eV (29% of the mean size) in rev-vdW-DF2, 0.49 (43%) in r²SCAN+rVV10, 0.33 (29%) in optB88-vdW and 0.29 (25%) in RPBE. In rev-vdW-DF2, all of them were too strong. RPBE's error is mostly that of NH₃ and two alkanes, which it binds too weakly or not at all. In rev-vdW-DF2, 7 differences between them of over 0.2 eV (0.61 on average) were 25% off, and 100% had the right sign. So rev-vdW-DF2 missed our pass mark (0.2 eV and 25%, with differences under 50% off and 85% right in sign). Trends between faces are barely tested. No measured case had a halogen, a precursor or a large ligand, or was on Mo or a compound.", "A random 75 early fragments were searched again, about three times as hard and from another seed. In rev-vdW-DF2 that found a state over 0.1 eV lower (3% of a mean formation energy) in 6 of them, by at most 0.8 eV. The larger ones among them had had about 50 to 65 starts on PET-MAD, where later ones have 112."], "first_starts_that_became_something_else_on_PET-MAD": {"CHCCH* + H*": 6, "cyclo[CHCHCH]*": 6}, "formation_energy_eV": {"reaction": "3 CH4(g) → CHCHCH* + 4.5 H2(g)", "rev-vdW-DF2": 2.91, "r²SCAN+rVV10": 3.09, "optB88-vdW": 2.9, "RPBE": 3.72, "range": "0.82 eV, 26% of their mean size (0.19 eV without RPBE)", "signs": "agree"}, "in_rev-vdW-DF2": {"bonded": "C to 1 Pt and 1 Si; C to 1 Si", "bonds_to_the_slab_Å": {"C1–Si(s)": [1.88], "C1–Pt(s)": [2.27], "C5–Si(s)": [1.85]}, "own_bonds_Å": {"C1–H2": 1.1, "C1–C3": 1.47, "C3–H4": 1.1, "C3–C5": 1.36, "C5–H6": 1.09}, "bader_charge_e": -1.38, "bader_charges_e": {"C1": -0.79, "H2": 0.06, "C3": -0.01, "H4": 0.04, "C5": -0.74, "H6": 0.05}, "work_function_eV": {"clean": 5.07, "with_it": 4.78}, "d_band_centre_of_the_bonded_atoms_when_clean_eV": -3.52, "largest_move_of_a_slab_atom_Å": 0.09, "poses_and_their_eV_above_it_on_the_structures_mesh": [["C to 1 Pt and 1 Si; C to 1 Si", 0.0], ["C to 1 Pt and 1 Si; C to 1 Si", 0.03], ["C to 1 Pt and 1 Si; C to 1 Si", 0.08], ["C to 1 Si (×2)", 0.3]], "structure_Å": "C1 0.00 0.00 1.13; H2 1.01 -0.18 1.53; C3 -1.11 -0.24 2.07; H4 -0.90 0.02 3.11; C5 -2.34 -0.69 1.72; H6 -3.14 -0.75 2.46; Pt(s) -0.26 -0.90 -0.94; Si(s) -0.13 1.46 -0.04; Si(s) -2.53 -1.11 -0.07"}, "run_times": ["a search for a fragment's poses with the learned potential PET-MAD (102 atoms): 601 s on 16 vCPUs (AMD EPYC).", "relaxations with a learned potential, and not DFT (102 atoms): 26 s on one shared H100.", "rev-vdW-DF2 relaxation of a slab, 5 runs (96 to 102 atoms): 43 to 1,583 s each on 16 vCPUs (AMD EPYC, Intel Xeon).", "rev-vdW-DF2 single point on a slab, with a search for lower electronic states, 3 runs (96 to 102 atoms): 25 to 827 s each on 16 vCPUs (AMD EPYC, Intel Xeon).", "r²SCAN+rVV10 single point on a slab, with a search for lower electronic states, 2 runs (96 to 102 atoms): 137 to 188 s each on 16 vCPUs (AMD EPYC, Intel Xeon).", "optB88-vdW single point on a slab, with a search for lower electronic states, 2 runs (96 to 102 atoms): 42 to 90 s each on 16 vCPUs (AMD EPYC, Intel Xeon).", "RPBE single point on a slab, with a search for lower electronic states, 2 runs (96 to 102 atoms): 25 to 86 s each on 16 vCPUs (AMD EPYC, Intel Xeon).", "rev-vdW-DF2 force constants of an adsorbate by finite differences in the DFT code (102 atoms): 1,164 s on 16 vCPUs (Intel Xeon)."]}